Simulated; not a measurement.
{"formula": "TiCu4In", "space_group": "F-43m", "property": "magnetocrystalline anisotropy and orbital moments", "method": {"name": "r²SCAN with spin–orbit coupling, in the projected form, by second variation, summed by tetrahedra, without the spins' canting", "program": "dft", "known_error": "On 20 ferromagnetic metals in our tests, given their measured structures and orders, it had the measured easy direction for 16 and the anisotropy constant within a factor of two for 10, but another order can reverse its sign. r²SCAN has no unique form for spins that can tilt. On 60 random magnets with small cells, in the DFT code but with smearing, older PAW data and coarser k-meshes, the spin–orbit part in its multicollinear form, which we trust less, differed from the projected form's by a median of 21%, and had the other sign for 6."}, "notes": ["The anisotropy is for 0 K, and includes the dipolar energy. We haven't tested the orbital moments against measurements.", "The remaining notes are on the crystal's structure and ground state.", "r²SCAN can give a metal moments that are too large, or that the real one lacks, and can choose the wrong order."], "structure": {"cell": {"a": 6.923}, "sites": [["Ti", "4a", 0, 0, 0], ["Cu", "16e", 0.6254, 0.6254, 0.6254], ["In", "4c", 0.25, 0.25, 0.25]], "relaxed_in": "r²SCAN", "starting_structure": "a calculated one from the Alexandria database"}, "values": {"anisotropy_constant_MJ_per_m3": 0.014, "anisotropy_energy_meV_per_magnetic_atom": 0.0073, "easy_axis": "c", "direction_is_clear_of_the_k_point_error": false, "orbital_moments_μB": {"spins along c": {"Ti": -0.013}, "spins along a": {"Ti": -0.012}}}, "ground_state": {"method": "r²SCAN", "program": "dft", "energy_above_hull_meV_per_atom": 20, "magnetic_order": "antiferromagnetic"}, "notes_on_the_results": {"notes": ["In the calculated order, spins are opposed in 2/3 of the Ti–Ti pairs at 4.90 Å and in 1/3 at 6.92 Å. The real crystal's pattern can be another.", "Spin–orbit coupling is added to the collinear state by second variation. In r²SCAN the spin moments within atomic spheres are Ti ±0.87 μB.", "The easy axis comes out as c. Spins at right angles to it, along a, cost 0.0073 meV per magnetic atom more, so K = 0.0140 MJ/m³, to within about 0.0077 from the k-points and how they are summed. K is too near its error, so which direction is easier isn't settled. The order has less symmetry than the crystal, and this is for the domain whose spins are reversed by the shortest step along c and kept by that along a.", "In meV per magnetic atom, the energy along a less that along c is made of +0.0120 from spin–orbit coupling in second variation with smearing, −0.0055 from removing the smearing and +0.0008 from the dipolar fields between the atoms (without a sample's shape). Half the change in each element's spin–orbit energy is Ti −0.0056, Cu +0.0111, In +0.0062. That splits what two elements cause together equally between them, and would add up to the first part if second order were exact.", "Orbital moments are means over a site's atoms, projected on orthogonalised (Löwdin) atomic orbitals, in second variation, and positive where parallel to the atom's spin.", "The dipolar part is summed over the spin density of the run without spin–orbit coupling. It leaves out each atom's field on itself, taking an atom to be all the points that lie nearest to it.", "In its projected form, r²SCAN sees the spin density only along the direction that is being tested, so a tilt of the spins away from that direction has no exchange field. Symmetry lets the spins cant when they lie along some of these directions. The projected form leaves out the energy of that canting, which can exceed the whole anisotropy, and reverse its sign.", "The finest k-mesh has 1,176 points. The directions' energies are summed on it by tetrahedra, which have no smearing but converge more slowly with the k-mesh. The density, the spin and orbital moments and the elements' shares have a Gaussian smearing of 0.1 eV. The PAW data and the cutoff, of 495 eV, are the defaults of the DFT code."]}, "run_times": {"this_property": ["r²SCAN single point (24 atoms, 147 k-points, spin-polarised): 25 s on 8 vCPUs (Intel Xeon).", "NumPy and SciPy, dipolar sum over the spin density: 7 s on 8 vCPUs (Intel Xeon).", "r²SCAN single point with force-theorem magnetic anisotropy, continued from the converged state (24 atoms, 147 k-points, 1,176-point k-mesh for the non-self-consistent bands, spin-polarised): 11 min on 8 vCPUs (Intel Xeon).", "Together these used 96 vCPU-minutes."]}}